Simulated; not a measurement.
{"material": "amorphous SiO₂/largely crystalline HfO₂ with an oxide layer of 75% B and 25% Ag", "family": "dipole layers between amorphous silica and largely crystalline hafnia", "design": {"dopant": "Ag", "codopant": "B", "share": 75}, "added_cations_1e14_per_cm2": {"Ag": 1.81, "B": 5.44}, "method": "Learned potentials made this structure. NEP89 quenched the two films, and PET-MAD relaxed them, and then, with every mass set to 25 u, melted the middle of the stack at 5000 K, held it at 3200 K for 4.5 ps, cooled it to 1400 K in 9 ps and then to 100 K, and relaxed it. r²SCAN at 500 eV (PAW, Γ point, dipole correction) then relaxed it for up to 12 steps, towards 0.12 eV/Å. Atoms tagged 0 stayed where the potentials put them, and those tagged 2 moved as one body. The undoped stacks' and crystalline oxides' values were calculated beforehand in the DFT code, with the same PAW files. A threshold shift is the vacuum step of a blank, which is the same stack with a layer of HfO₂, less this stack's.", "check_against_measurements": "This method missed its check: for six elements, differences between mean shifts were 0.32 V off, where 0.25 was allowed and predicting no change gives 0.44. That supports a large change's direction, and not its size. The other quantities are unchecked. No measured shift was compared for Ag. No measured shift was compared for B.", "limits": "There is no silicon channel, gate metal or fixed charge, and the layer was put at the interface by hand. The potentials have no explicit long-range electrostatics. PET-MAD's energies favour large dipoles more than r²SCAN's do, so it probably exaggerates differences between layers. The slab's free faces can set its gap. The melt's height is fixed by an assumed volume for each oxide, which the added thickness mostly repeats.", "note": "This is one small glass. Its step scatters from glass to glass by 0.6 to 1.2 V, depending on the layer, so only the mean of many is a prediction. A state's shares are as the DFT code divides it among the atoms, and another division would give other shares.", "zero_of_the_shifts": "The blank only adds HfO₂ to HfO₂, which should shift nothing, yet its vacuum step lies 0.26 ± 0.05 V from that of the stack with no layer, for an unknown cause. So the zero of these shifts is unsure by about that much, and those from the blank were mostly more negative than the measured ones.", "threshold_shift_of_all_cells_V": {"mean": -0.613, "standard_error": 0.095, "cells": 127, "mean_from_the_stack_with_no_layer": -0.352}, "r2SCAN": {"vacuum_step_hafnia_less_silica_eV": -1.703, "slab_gap_eV": 2.811, "highest_filled_state_shares": {"O": 0.39, "Si": 0.01, "Hf": 0.01, "B": 0.01, "Ag": 0.59}, "lowest_empty_state_shares": {"O": 0.42, "Si": 0.0, "Hf": 0.58, "B": 0.0, "Ag": 0.0}, "threshold_shift_V": 0.058, "largest_force_left_eV_per_angstrom": 0.388, "dopants": {"Ag": {"effective_coordination_number": 3.58, "oxygen_bond_angstrom": 2.363, "share_of_its_oxygens_on_Si": 0.43, "share_of_its_oxygens_on_Hf": 0.57}, "B": {"effective_coordination_number": 2.96, "oxygen_bond_angstrom": 1.365, "share_of_its_oxygens_on_Si": 0.2, "share_of_its_oxygens_on_Hf": 0.6}}, "Si_O_Si_bridges": 45, "oxygens_on_one_Si": 6, "O_O_bonds": 0}, "structure_from_the_learned_potentials": {"cell_angstrom": [10.5, 10.5, 28.0], "elements": "O Si Si O O Si Si O O Si O O Si O O O O O Si O O O O O O O O O Si O O Si O O O Si Si O O O Si O O O Si O O Si O O Si Si Si O Si O O O O Si O O Si Si Si O Si Si O O O O O O Hf O Hf Hf O O O O Hf Hf O Hf O O O O O O Hf Hf O O Hf Hf O O Hf O O Hf Hf O O O O Hf Hf O O Hf O O Hf O O O O O Hf O O Hf O Hf O Hf O O O O Hf O O O Hf O O O O Hf B O Ag O O O O B O B Ag O O B B B O O", "tags": "011101000001011010001111010101010000000011110111101000111001010111011001112211222121221112221211221122122221111211211122121212111222221211221121111111111111111111", "positions_angstrom": [[0.079, 10.281, 7.373], [5.953, 3.965, 12.444], [6.466, 6.109, 10.331], [0.742, 3.436, 9.464], [1.404, 2.57, 7.17], [7.116, 3.698, 8.709], [5.028, 10.358, 6.738], [2.867, 2.865, 5.06], [10.083, 4.404, 7.393], [9.795, 4.608, 5.782], [2.537, 8.238, 8.142], [6.798, 5.024, 11.484], [1.362, 2.436, 5.548], [8.811, 9.28, 11.439], [4.23, 1.403, 10.061], [9.0, 10.304, 5.214], [7.407, 7.424, 10.308], [5.268, 10.115, 8.317], [1.043, 3.939, 7.969], [8.203, 4.44, 5.431], [8.53, 9.256, 8.9], [5.012, 6.786, 10.635], [10.025, 2.834, 11.579], [0.546, 8.95, 9.889], [4.459, 1.349, 6.434], [0.443, 9.873, 12.584], [0.972, 0.906, 5.158], [4.134, 9.284, 10.752], [0.024, 10.211, 5.736], [1.246, 4.94, 11.912], [4.045, 9.175, 6.205], [4.56, 3.09, 10.1], [6.815, 3.069, 7.214], [0.403, 8.743, 5.215], [2.076, 5.134, 7.575], [9.358, 0.05, 8.426], [3.682, 5.298, 7.797], [0.218, 3.483, 5.021], [10.279, 6.094, 5.332], [7.656, 1.917, 5.095], [4.212, 7.855, 11.593], [0.127, 7.343, 11.893], [6.818, 2.741, 12.963], [1.239, 2.906, 13.608], [0.621, 7.326, 5.955], [3.88, 4.481, 9.383], [4.582, 3.518, 11.668], [4.976, 10.422, 9.912], [6.524, 10.107, 10.505], [2.228, 7.192, 5.744], [10.422, 8.89, 11.44], [4.264, 2.882, 5.906], [7.805, 0.562, 5.96], [8.265, 0.832, 7.505], [9.884, 2.68, 9.979], [6.091, 2.889, 9.63], [6.725, 5.3, 8.907], [6.435, 10.212, 5.955], [4.238, 3.925, 7.163], [1.386, 6.444, 11.389], [4.31, 6.599, 7.043], [1.319, 6.484, 9.753], [3.308, 7.849, 6.753], [0.34, 3.803, 12.644], [1.116, 7.809, 8.833], [9.809, 1.084, 9.606], [7.058, 3.302, 5.643], [7.717, 8.995, 10.27], [2.741, 7.22, 11.811], [5.545, 3.432, 5.026], [0.199, 7.421, 7.539], [8.576, 3.389, 9.338], [8.911, 7.396, 19.297], [6.455, 8.512, 18.023], [4.23, 3.793, 21.453], [0.348, 3.796, 22.927], [8.319, 5.586, 18.64], [2.674, 5.395, 19.049], [5.646, 5.548, 20.97], [3.116, 5.543, 21.165], [2.79, 0.292, 22.976], [8.168, 0.007, 14.466], [6.894, 2.042, 22.553], [0.348, 1.97, 18.907], [8.367, 5.543, 21.165], [6.895, 9.042, 22.554], [4.055, 6.984, 19.329], [6.684, 6.97, 14.114], [1.973, 6.765, 15.857], [8.039, 7.291, 22.977], [5.599, 3.796, 22.925], [5.643, 2.046, 20.968], [1.384, 2.488, 15.554], [1.645, 9.04, 22.555], [8.465, 9.798, 16.654], [7.742, 4.952, 14.795], [1.645, 5.542, 22.556], [4.231, 7.293, 21.454], [9.502, 0.474, 19.348], [3.514, 5.528, 17.165], [1.644, 2.042, 22.553], [0.349, 0.296, 22.927], [4.912, 7.546, 15.504], [9.482, 3.793, 21.453], [9.481, 7.294, 21.454], [0.348, 7.297, 22.93], [0.394, 2.047, 20.97], [8.822, 3.662, 19.344], [7.081, 0.243, 18.991], [5.396, 10.204, 17.833], [0.303, 7.263, 16.767], [3.117, 9.042, 21.165], [1.538, 7.019, 18.624], [5.07, 7.061, 17.488], [8.04, 0.292, 22.976], [7.907, 2.58, 17.134], [7.121, 2.185, 19.002], [1.696, 3.495, 18.905], [2.789, 7.29, 22.978], [3.116, 2.045, 21.164], [6.551, 5.753, 17.866], [8.366, 9.044, 21.165], [10.124, 9.905, 14.42], [2.791, 3.792, 22.979], [4.143, 3.892, 19.388], [9.48, 0.294, 21.452], [2.976, 2.034, 16.665], [2.109, 9.035, 18.848], [1.755, 0.653, 18.791], [4.23, 0.294, 21.452], [5.598, 0.297, 22.926], [0.396, 5.547, 20.971], [8.367, 2.044, 21.163], [5.598, 7.296, 22.929], [8.576, 9.302, 18.555], [0.395, 9.046, 20.969], [0.263, 9.006, 17.9], [4.136, 0.331, 19.364], [6.895, 5.542, 22.555], [5.645, 9.046, 20.97], [10.182, 8.134, 15.141], [5.453, 1.963, 17.971], [8.041, 3.792, 22.978], [3.453, 2.149, 18.559], [2.436, 5.552, 16.228], [9.553, 5.773, 17.167], [6.232, 2.211, 15.051], [4.827, 8.059, 13.089], [9.266, 3.188, 15.192], [6.285, 0.083, 16.004], [0.784, 0.592, 15.332], [9.066, 2.768, 16.489], [3.702, 8.964, 17.627], [7.591, 10.282, 15.697], [7.867, 0.992, 12.235], [1.766, 4.431, 15.96], [5.604, 4.897, 13.76], [8.849, 4.272, 14.43], [5.408, 7.546, 14.251], [6.704, 5.623, 14.214], [9.631, 4.622, 13.388], [10.293, 2.436, 17.035]]}, "structure_after_r2SCAN": {"cell_angstrom": [10.5, 10.5, 28.0], "elements": "O Si Si O O Si Si O O Si O O Si O O O O O Si O O O O O O O O O Si O O Si O O O Si Si O O O Si O O O Si O O Si O O Si Si Si O Si O O O O Si O O Si Si Si O Si Si O O O O O O Hf O Hf Hf O O O O Hf Hf O Hf O O O O O O Hf Hf O O Hf Hf O O Hf O O Hf Hf O O O O Hf Hf O O Hf O O Hf O O O O O Hf O O Hf O Hf O Hf O O O O Hf O O O Hf O O O O Hf B O Ag O O O O B O B Ag O O B B B O O", "tags": "011101000001011010001111010101010000000011110111101000111001010111011001112211222121221112221211221122122221111211211122121212111222221211221121111111111111111111", "positions_angstrom": [[0.079, 10.281, 7.373], [5.85, 4.139, 12.446], [6.455, 6.176, 10.244], [0.744, 3.432, 9.456], [1.404, 2.57, 7.17], [7.119, 3.733, 8.693], [5.028, 10.358, 6.738], [2.867, 2.865, 5.06], [10.083, 4.404, 7.393], [9.795, 4.608, 5.782], [2.537, 8.238, 8.142], [6.716, 5.092, 11.412], [1.362, 2.436, 5.548], [8.839, 9.308, 11.439], [4.239, 1.47, 10.03], [9.0, 10.304, 5.214], [7.438, 7.452, 10.314], [5.268, 10.115, 8.317], [1.043, 3.939, 7.969], [8.203, 4.44, 5.431], [8.502, 9.282, 8.908], [5.001, 6.893, 10.446], [9.99, 2.887, 11.542], [0.534, 9.007, 9.845], [4.459, 1.349, 6.434], [0.53, 10.052, 12.458], [0.972, 0.906, 5.158], [4.046, 9.36, 10.641], [0.024, 10.211, 5.736], [1.253, 5.014, 11.83], [4.045, 9.175, 6.205], [4.556, 3.152, 10.096], [6.815, 3.069, 7.214], [0.403, 8.743, 5.215], [2.076, 5.134, 7.575], [9.358, 0.05, 8.426], [3.682, 5.298, 7.797], [0.218, 3.483, 5.021], [10.279, 6.094, 5.332], [7.656, 1.917, 5.095], [4.225, 7.937, 11.452], [0.213, 7.469, 11.922], [6.669, 2.959, 13.12], [1.234, 3.035, 13.48], [0.621, 7.326, 5.955], [3.897, 4.534, 9.369], [4.519, 3.593, 11.664], [4.956, 10.476, 9.878], [6.492, 10.117, 10.524], [2.228, 7.192, 5.744], [10.451, 8.989, 11.416], [4.264, 2.882, 5.906], [7.805, 0.562, 5.96], [8.265, 0.832, 7.505], [9.872, 2.687, 9.955], [6.094, 2.965, 9.649], [6.743, 5.344, 8.84], [6.435, 10.212, 5.955], [4.238, 3.925, 7.163], [1.416, 6.528, 11.37], [4.31, 6.599, 7.043], [1.314, 6.543, 9.745], [3.308, 7.849, 6.753], [0.3, 3.911, 12.53], [1.107, 7.849, 8.819], [9.81, 1.098, 9.586], [7.058, 3.302, 5.643], [7.732, 9.025, 10.3], [2.809, 7.239, 11.782], [5.545, 3.432, 5.026], [0.199, 7.421, 7.539], [8.573, 3.404, 9.309], [9.148, 7.993, 19.029], [6.674, 9.065, 17.658], [4.502, 4.403, 21.204], [0.62, 4.406, 22.679], [8.601, 6.15, 18.457], [2.97, 6.021, 18.787], [5.918, 6.158, 20.722], [3.388, 6.153, 20.916], [3.062, 0.902, 22.727], [8.318, 0.416, 14.171], [7.166, 2.652, 22.305], [0.462, 2.752, 18.6], [8.639, 6.153, 20.917], [7.167, 9.651, 22.305], [4.414, 7.503, 19.067], [6.772, 7.207, 13.985], [2.05, 6.936, 15.646], [8.311, 7.901, 22.728], [5.871, 4.406, 22.677], [5.915, 2.656, 20.719], [1.841, 2.715, 15.313], [1.917, 9.65, 22.306], [8.722, 10.511, 16.385], [7.713, 5.134, 14.627], [1.917, 6.152, 22.307], [4.503, 7.903, 21.206], [9.661, 1.16, 19.086], [3.799, 6.017, 16.922], [1.916, 2.652, 22.305], [0.621, 0.906, 22.678], [5.022, 8.019, 15.286], [9.754, 4.403, 21.205], [9.753, 7.904, 21.205], [0.62, 7.907, 22.681], [0.666, 2.657, 20.721], [9.302, 4.259, 19.123], [7.247, 0.669, 18.8], [5.571, 10.755, 17.544], [0.59, 7.736, 16.642], [3.389, 9.652, 20.917], [1.87, 7.69, 18.417], [5.378, 7.558, 17.249], [8.312, 0.902, 22.727], [8.385, 2.878, 17.14], [7.435, 2.582, 18.859], [1.946, 4.122, 18.512], [3.061, 7.9, 22.729], [3.388, 2.654, 20.916], [6.868, 6.257, 17.61], [8.638, 9.653, 20.917], [10.292, 10.33, 14.285], [3.063, 4.402, 22.73], [4.369, 4.468, 19.162], [9.752, 0.904, 21.204], [3.522, 2.289, 16.424], [2.313, 9.788, 18.588], [1.892, 1.384, 18.484], [4.502, 0.904, 21.204], [5.87, 0.907, 22.677], [0.668, 6.157, 20.722], [8.639, 2.654, 20.915], [5.87, 7.906, 22.68], [8.859, 9.914, 18.258], [0.667, 9.656, 20.721], [0.457, 9.611, 17.707], [4.269, 0.883, 19.126], [7.167, 6.152, 22.306], [5.917, 9.656, 20.722], [10.326, 8.596, 15.078], [5.75, 2.499, 17.847], [8.313, 4.402, 22.729], [3.682, 2.715, 18.341], [2.796, 5.84, 15.91], [9.87, 6.241, 17.025], [5.647, 2.837, 15.195], [4.959, 8.259, 12.858], [9.08, 3.238, 14.9], [6.476, 0.611, 15.75], [1.149, 0.862, 15.177], [9.325, 3.054, 16.203], [3.881, 9.55, 17.394], [7.776, 10.85, 15.414], [7.039, 1.029, 12.309], [2.512, 4.631, 15.448], [5.529, 5.222, 13.658], [8.756, 4.386, 14.206], [5.524, 7.851, 14.054], [6.703, 5.866, 14.076], [9.591, 4.772, 13.218], [10.678, 3.013, 16.576]]}, "run_times": ["melt and quench of 2 cells with the learned potential PET-MAD, 64 runs (162 atoms): 2,825 to 5,617 s each on 4 vCPUs (AMD EPYC, Intel Xeon).", "r²SCAN relaxation, 127 runs (162 atoms): 125 to 1,172 s each on 16 vCPUs (AMD EPYC, Intel Xeon).", "HSE06 single point, 4 runs (162 atoms): 470 to 717 s each on 16 vCPUs (AMD EPYC, Intel Xeon)."]}